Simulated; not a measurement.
{"formula": "Li2PbThBr8", "space_group": "P-1", "property": "Bader charges", "method": {"name": "r²SCAN+rVV10, with Bader's analysis of the density", "program": "our DFT code", "known_error": "In our tests on over 100 crystals, our DFT code's and VASP's mean charges of an element differed by 0.01 e in the median, and by about 0.3 e at most, in perchlorates, where our DFT code's match a calculation with all the electrons."}, "notes": ["Sites are numbered by element in the order of the structure's list, and are given only where an element's atoms differ by 0.05 e or more.", "A Bader charge is not an oxidation state: in a salt it's usually smaller, and in an alloy it also counts how the atoms share the space.", "Our own script averages the atoms' charges, and gives any maximum of the density on a bond between two like atoms of a non-metal or metalloid to those atoms.", "The values leave out spin–orbit coupling.", "The remaining notes are on the crystal's structure and ground state.", "Without spin–orbit coupling, the gap in r²SCAN+rVV10 of a halide of Tl or Pb is typically about 10% too narrow.", "With spin–orbit coupling a gap in r²SCAN+rVV10 is usually too narrow, so it needn't be nearer the real one than the gap without."], "values": {"mean_charges_e": {"Li": 0.9, "Pb": 1.22, "Th": 2.46, "Br": -0.68}, "charges_of_unlike_sites_e": {"Br1": -0.61, "Br2": -0.68, "Br3": -0.68, "Br4": -0.77}, "mean_basin_volumes_Å3": {"Li": 3.9, "Pb": 25.4, "Th": 21.3, "Br": 41.4}}, "structure": {"cell": {"a": 6.798, "b": 6.943, "c": 8.836, "alpha": 72.11, "beta": 89.98, "gamma": 78.42}, "sites": [["Li", "2i", 0.4588, 0.3546, 0.1726], ["Pb", "1a", 0, 0, 0], ["Th", "1b", 0, 0, 0.5], ["Br", "2i", 0.1199, 0.2404, 0.6771], ["Br", "2i", 0.0981, 0.2678, 0.1993], ["Br", "2i", 0.3883, 0.7491, 0.5466], ["Br", "2i", 0.4135, 0.7389, 0.0649]], "relaxed_in": "r²SCAN+rVV10", "starting_structure": "a calculated one from the Alexandria database"}, "ground_state": {"method": "r²SCAN+rVV10", "program": "our DFT code", "energy_above_hull_meV_per_atom": 58, "magnetic_order": "none"}, "run_times": {"this_property": ["Our DFT code, r²SCAN+rVV10 single point with Bader charges (12 atoms, 120 k-points): 23 s on 16 vCPUs (Intel Xeon)."]}}